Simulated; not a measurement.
{"formula": "RbAlSiO4", "space_group": "Pna2_1", "property": "point defect", "of": {"defect": "N on O's site", "site": ["O", "4a", 0.2423, 0.9595, 0.743]}, "method": {"name": "r²SCAN supercell at one k-point, searched from several starting structures in PBEsol, corrected for its size, and set against HSE06's band edges", "program": "VASP 6.6.1, with our DFT code for the band edges and the permittivity, and pydefect 0.10.1 for the correction", "known_error": "Twenty-four acceptors' levels were 0.26 eV from measured ones on average, and mostly too deep; formation energies were 0.5 eV off for Schottky and Frenkel pairs, nearly all in halides, and a like calculation of neutral oxygen vacancies was 0.8 eV off."}, "notes": ["Only the nearest neighbours are listed, so longer bonds may be left out.", "The remaining notes are on the crystal's structure and ground state.", "The gap in r²SCAN is typically 20 to 30% too narrow, by our tests."], "caution": "Some of these results are doubtful; see the notes after them.", "values": {"stable_charges": null, "transition_levels": null, "formation_energy_with_fermi_level_at_valence_band_top_eV": null, "formation_energy_with_fermi_level_in_mid_gap_eV": null}, "structure": {"cell": {"a": 8.756, "b": 9.209, "c": 5.324}, "sites": [["Rb", "4a", 0.0011, 0.2065, 0], ["Al", "4a", 0.1875, 0.5832, 0.0196], ["Si", "4a", 0.1934, 0.416, 0.52], ["O", "4a", 0.0097, 0.415, 0.5184], ["O", "4a", 0.2423, 0.9595, 0.743], ["O", "4a", 0.2429, 0.0337, 0.2237], ["O", "4a", 0.2476, 0.7564, 0.1024]], "relaxed_in": "r²SCAN", "starting_structure": "a calculated one from the Materials Project"}, "ground_state": {"method": "r²SCAN", "program": "our DFT code", "energy_above_hull_meV_per_atom": 0, "magnetic_order": "none"}, "notes_on_the_results": {"notes": ["Charges from +3 to −1 were calculated, in a supercell of 56 atoms whose images lie 10.2 Å apart. There, at one mean-value k-point, away from Γ, VASP relaxed 19 defect structures with PBEsol, and then, with r²SCAN, the best at each charge that the defect held. A relaxation stops, often at its first step in the second functional, once it is predicted to gain under 4 meV more in the first or 8 meV in the second, and that gain is counted. One that runs out of steps may have up to 50 meV left. The size correction (after Kumagai and Oba) uses a static permittivity of 6.5 to 7.7 by axis. Of three sites it is on the one that is lowest at a charge of −1, by 0.09 and 0.12 eV in PBEsol. Its other charges were started only there, and on another site its levels may differ. Of the four sites that O has, only three were calculated.", "The band edges are HSE06's, by our DFT code, 6.3 eV apart. Aligned by the mean electrostatic potential, HSE06's valence-band top lies 0.83 eV below r²SCAN's, and its conduction-band bottom 0.22 eV above r²SCAN's, whose gap is 5.20 eV with the supercell's settings. Unless it is said below, a deep level stays put while those edges move, so its depth changes by that edge's shift.", "The defect's levels aren't settled, since at a charge of +3 the whole cell rearranged. Started from the same rearrangement, the perfect supercell gains nothing that matters in PBEsol, so the rearrangement is the defect's own, and reaches too far for this cell.", "The study goes on without counting those runs of the defect, so none of the numbers below is settled. As the Fermi level rises through the gap, the defect's charge goes from +2 to +1, then 0, then −1. (+2/+1) lies 0.29 eV above the valence-band top and 5.96 eV below the conduction-band bottom. (+1/0) lies 0.69 eV above the valence-band top and 5.56 eV below the conduction-band bottom. (0/−1) lies 3.21 eV above the valence-band top and 3.04 eV below the conduction-band bottom. A missing state could only deepen the acceptor level.", "At a charge of −1, it has 1 Si at 1.64 Å and 1 Al at 1.77 Å, where O had 1 Si at 1.63 Å and 1 Al at 1.76 Å. At a charge of 0, with one unpaired electron and 83% of the atoms' spin on one N, it has 1 Si at 1.72 Å and 1 Al at 1.85 Å, where O had 1 Si at 1.63 Å and 1 Al at 1.76 Å. At a charge of +1, it has 1 O at 1.66 Å, 1 Si at 1.70 Å and 1 Al at 1.89 Å, where O had 1 Si at 1.63 Å and 1 Al at 1.76 Å, and lies 0.9 Å off the site. At a charge of +2, with one unpaired electron and 66% of the atoms' spin on one N, it has 1 O at 1.42 Å and 1 Si at 1.76 Å, where O had 1 Si at 1.63 Å and 1 Al at 1.76 Å (of which 1 Al is now 1.98 Å away), and lies 0.9 Å off the site.", "Formation energy, not settled: 2.16 eV with the Fermi level in mid-gap (1.18 eV at the valence-band top and −0.88 eV at the conduction-band bottom), under the conditions of growth that favour the defect most, with chemical potentials, counted from the elements at 0 K, of −1.03 eV for N and −4.20 eV for O, in equilibrium with N₂ gas at 1000 K and 1 bar, solid RbAlO₂ from OQMD and solid Si₃N₄ from the Materials Project. Where the energy is below zero, the defect would form until it had moved the Fermi level.", "At a charge of −1 the defect can capture a hole from the valence-band top, which frees 3.21 eV. Its luminescence isn't settled, since its levels aren't, so these numbers are only for information. The atoms then move, by 4.3 amu^½ Å in mass-weighted distance, and give 1.37 eV to phonons, so the emission peaks at 1.84 eV. Of that relaxation, 0.58 eV is the correction for the cell's size, mostly for the ions' polarisation beyond it. The motion and its forces are only those within the cell. By the forces that set off that motion, the phonons' mean energy is 80 meV, and so the Huang–Rhys factor is 17. That makes the band 0.78 eV wide at half its height in the cold, and 0.82 eV at 300 K. The two states' parabolas cross 0.62 eV up, which is the classical barrier to capture without light. Any error in HSE06's gap passes into these energies.", "At a charge of +3 and +2 at least one starting structure didn't settle, or rearranged the whole cell, and is left out. That near the valence-band top, and at so high a charge, (+2/+1) may not lie in the gap at all, given the error of the correction for the cell's size.", "These further numbers aren't settled. Another state at a charge of +3 isn't counted, since the whole cell rearranged. If it is counted, then by r²SCAN's own states, at +3, +2, +1, 0 and −1, the uncounted state at a charge of +3 misses being stable by 0.26 eV."]}, "run_times": {"this_property": ["Our DFT code, r²SCAN single point (28 atoms, 24 k-points): 16 s on 4 vCPUs (AMD EPYC).", "Our DFT code, HSE06 single point with band energies (28 atoms, 18 k-points, bands at 1 k-point): 2.0 min on 16 vCPUs (AMD EPYC).", "Our DFT code, r²SCAN single point with band energies (28 atoms, 54 k-points, bands at 4 k-points): 26 s on 4 vCPUs (AMD EPYC).", "Our DFT code, r²SCAN DFPT Γ-point phonons, permittivity and Born charges with their ground state (28 atoms, 24 k-points, further k-points of its own for the field's response): 70 s on 16 vCPUs (AMD EPYC).", "pydefect, finite-size charge corrections, 22 runs: 2 s each on 4 vCPUs (Intel Xeon), summing to 44 s.", "Its runs, timed or not, include those on the perfect crystal, and any on an element, but not those behind its hull of competing phases."]}}